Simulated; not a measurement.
{"formula": "Hf3Zr3MnBi2", "space_group": "P-62m", "property": "relaxed structure and formation energy", "method": {"name": "r²SCAN", "program": "dft", "known_error": "On magnetic metals in our tests, it missed measured formation enthalpies by 0.08 eV per atom and volumes by 2% on average. Its competing phases and elements may have used any of our builds. Put on one zero, their energies agreed within 0.13 meV per atom in nine of ten, but about one magnetic run in fifty ended in another state."}, "notes": ["A learned potential took the relaxation's first steps, and DFT finished it. No distortion of lower symmetry was looked for, except any that an order of spins or orbitals brings, so the crystal may be unstable against one.", "The values with spin–orbit coupling rest on a further run, with no atom moved and the spins started along c. All the others leave it out. In our tests on four compounds of Pb, formation energies lay 0.12 eV per atom below measured enthalpies on average without the coupling, and 0.03 below with it.", "The hull is built from a list of measured and predicted phases of these elements, in the same method. Most of those were relaxed by a learned potential and then loosely by DFT, which in a few left the potential's cell as it was.", "In our tests the cohesive energies of 22 transition metals missed by 0.4 eV per atom on average, and a compound carries its elements' errors in proportion.", "Without spin–orbit coupling, which lowers free atoms of Tl, Pb, Bi and Po, the cohesive energy is too high.", "The states at the Fermi level are averaged over about 0.1 eV.", "r²SCAN can give a metal moments that are too large, or that the real one lacks, and can choose the wrong order."], "caution": "Some of these results are doubtful; see the notes after them.", "structure": {"cell": {"a": 7.853, "c": 3.741}, "sites": [["Hf", "3f", 0.3869, 0, 0], ["Zr", "3g", 0.7592, 0, 0.5], ["Mn", "1a", 0, 0, 0], ["Bi", "2d", "1/3", "2/3", 0.5]], "relaxed_in": "r²SCAN", "before_relaxation": {"source": "a calculated one from the Open Quantum Materials Database", "space_group": "P-62m", "cell": {"a": 7.939, "c": 3.641}, "sites": [["Hf", "3f", 0.381, 0, 0], ["Zr", "3g", 0.7606, 0, 0.5], ["Mn", "1a", 0, 0, 0], ["Bi", "2d", "1/3", "2/3", 0.5]]}}, "values": {"formation_energy_eV_per_atom": -0.227, "energy_above_hull_meV_per_atom": 88, "cohesive_energy_eV_per_atom": 5.11, "band_gap_eV": 0.0, "states_at_fermi_level_per_eV_per_atom": 0.47, "unenhanced_sommerfeld_coefficient_mJ_per_K2_per_mol_of_atoms": 1.1, "density_g_per_cm3": 10.66, "volume_Å3_per_atom": 22.2, "magnetic_order": "antiferromagnetic", "kind_of_order_is_decided_in_this_method": true, "net_moment_μB_per_formula_unit": 0.0, "formation_energy_with_spin_orbit_eV_per_atom": -0.207, "band_gap_with_spin_orbit_eV": 0.0, "states_at_fermi_level_with_spin_orbit_per_eV_per_atom": 0.48, "dimensions_of_bonding": 3, "is_polar": false, "nearest_neighbours_Å": {"Zr–Mn": 2.66, "Hf–Mn": 3.04, "Zr–Bi": 3.05}, "neighbours": {"Hf": "1 Mn at 3.04 Å, 4 Bi at 3.07 Å, 6 Zr (4 at 3.25 and 2 at 3.47 Å) and 2 Hf at 3.74 Å", "Zr": "2 Mn at 2.66 Å (89° apart), 2 Bi at 3.05 Å, 6 Hf (4 at 3.25 and 2 at 3.47 Å) and 4 Zr (2 at 3.28 and 2 at 3.74 Å)", "Mn": "6 Zr at 2.66 Å and 3 Hf at 3.04 Å", "Bi": "3 Zr at 3.05 Å and 6 Hf at 3.07 Å"}, "shortest_distances_of_other_pairs_Å": {"Mn–Mn": 3.74, "Bi–Bi": 3.74}, "lowest_mixture_of_other_formulas": [{"formula": "Zr4MnBi2", "space_group": "I4/mcm", "share_of_atoms": 0.583, "formation_energy_eV_per_atom": -0.409, "structure_is_by_analogy": true}, {"formula": "Hf", "share_of_atoms": 0.222}, {"formula": "Hf4MnBi2", "space_group": "I4/mcm", "share_of_atoms": 0.194, "formation_energy_eV_per_atom": -0.307, "structure_is_by_analogy": true}], "energy_above_that_mixture_meV_per_atom": 71}, "notes_on_the_results": {"notes": ["The formation energy is relative to hcp Hf, ω-Zr (lower in r²SCAN than its usual form), antiferromagnetic δ-Mn (lower in r²SCAN than its usual form) and rhombohedral Bi.", "The crystal lies 88 meV per atom above another structure of this formula, one from OQMD in space group P-62m too but with its atoms arranged differently. That structure has a formation energy of −0.315 eV per atom and 22.2 Å³ per atom, and is listed with 9 atoms in its primitive cell. On its own mesh of k-points, that structure's gap is zero in r²SCAN (a full calculation may find another magnetic order, and a gap that differs by about 1 eV).", "In its magnetic order, a distortion shifts atoms by up to 0.01 Å, which is averaged out in the structure that is given."]}, "run_times": {"relaxation_and_ground_state": ["The learned potential PET-OMat, first guess at the structure, which DFT may not use (9 atoms): 8 s on 4 vCPUs (Intel Xeon).", "r²SCAN single point, 6 runs (9 atoms): from 14 s (250 k-points, light settings) to 71 s (624 k-points, spin-polarised) on 4 vCPUs (Intel Xeon), summing to 3.6 min.", "r²SCAN single point, 5 runs (18 atoms, spin-polarised): from 23 s (5×5×5 k-mesh, light settings) to 1.7 min (312 k-points) on 16 vCPUs, summing to 4.5 min.", "r²SCAN relaxation, 2 runs (spin-polarised): 27 s (9 atoms, 250 k-points, 6 steps) and 52 s (18 atoms, 120 k-points, 5 steps) on 16 vCPUs (Intel Xeon).", "r²SCAN single point with band energies (18 atoms, 312 k-points, bands at 124 k-points, spin-polarised): 2.2 min on 16 vCPUs (Intel Xeon).", "r²SCAN single point with density of states (18 atoms, 64 k-points, 512-point k-mesh for the density of states, spin-polarised): 76 s on 16 vCPUs (Intel Xeon).", "r²SCAN+SOC single point with density of states (18 atoms, 64 k-points, 512-point k-mesh for the density of states): 2.9 min on 16 vCPUs (Intel Xeon).", "Together these used 3.5 vCPU-hours."]}}